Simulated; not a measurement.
{"formula": "MgCdTe2", "space_group": "P-4m2", "property": "point defect", "of": {"defect": "F on Te's site"}, "method": {"name": "r²SCAN+rVV10 supercell at one k-point, searched from several starting structures in PBEsol, corrected for its size, and set against HSE06's band edges", "program": "VASP 6.6.1, with our DFT code for the band edges and the permittivity, and pydefect 0.10.1 for the correction", "known_error": "Twenty donors' levels were 0.15 eV from measured ones on average, but the seven deeper than 0.1 eV were 0.4 off and the worst 1.4; formation energies were 0.5 eV off for Schottky and Frenkel pairs, nearly all in halides, and a like calculation of neutral oxygen vacancies was 0.8 eV off."}, "notes": ["Charges from +1 to −3 were calculated, in a supercell of 48 atoms whose images lie 12.1 Å apart. There, at one mean-value k-point, away from Γ, VASP relaxed 22 defect structures with PBEsol, and then, with r²SCAN+rVV10, the best at each charge that the defect held. A relaxation stops, often at its first step in the second functional, once it is predicted to gain under 4 meV more in the first or 8 meV in the second, and that gain is counted. One that runs out of steps may have up to 50 meV left. The size correction (after Kumagai and Oba) uses a static permittivity of 8.6 to 8.7 by axis.", "F₂ is taken as no richer than at 1000 K and 1 bar, and all else is at 0 K.", "Only the nearest neighbours are listed, so longer bonds may be left out.", "The remaining notes are on the crystal's structure and ground state.", "The gap in r²SCAN+rVV10 is typically 20 to 30% too narrow, by our tests.", "With spin–orbit coupling a gap in r²SCAN+rVV10 is usually too narrow, so it needn't be nearer the real one than the gap without."], "caution": "Some of these results are doubtful; see the notes after them.", "structure": {"cell": {"a": 4.589, "c": 6.454}, "sites": [["Mg", "1a", 0, 0, 0], ["Cd", "1c", 0.5, 0.5, 0.5], ["Te", "2g", 0, 0.5, 0.2445]], "relaxed_in": "r²SCAN+rVV10", "starting_structure": "a calculated one from the Materials Project"}, "values": {"host_band_gap_eV": 2.37, "stable_charges": [1, -1], "transition_levels": [{"charges": "+1/-1", "above_valence_band_eV": 1.5, "below_conduction_band_eV": 0.86}], "formation_energy_with_fermi_level_at_valence_band_top_eV": {"+1": 0.45, "-1": 3.45}, "formation_energy_with_fermi_level_in_mid_gap_eV": 1.63, "growth_for_these_energies": {"favours_the_defect": "most", "chemical_potentials_from_elements_at_0_K_eV": {"F": -5.3, "Te": -1.03}, "in_equilibrium_with": ["elemental Cd", "solid CdTe from the Materials Project", "solid MgTe from the Materials Project", "solid MgF₂ from the Materials Project"]}}, "ground_state": {"method": "r²SCAN+rVV10", "program": "our DFT code", "energy_above_hull_meV_per_atom": 3, "magnetic_order": "none"}, "notes_on_the_results": {"notes": ["Aligned by the mean electrostatic potential, HSE06's valence-band top lies 0.25 eV below r²SCAN+rVV10's, and its conduction-band bottom 0.11 eV above r²SCAN+rVV10's, whose gap is 2.00 eV with the supercell's settings. These values leave out spin–orbit coupling, which narrows the ground state's gap by 0.25 eV. Unless it is said below, a deep level stays put while those edges move, so its depth changes by that edge's shift.", "The level (+1/−1) takes more than one electron at once (negative U), and there the charge 0 lies 0.23 eV higher with its electron self-trapped (and its self-interaction taken out).", "At a charge of +1, it has 2 Mg at 1.92 Å, where Te had 2 Mg at 2.78 Å and 2 Cd at 2.83 Å (of which 2 Cd are now 4.22 to 4.46 Å away), and lies 1.1 Å off the site, and 2 Cd atoms have moved 0.7 to 0.8 Å away from the defect's site. At a charge of −1, it has 2 Mg at 1.90 Å, where Te had 2 Mg at 2.78 Å and 2 Cd at 2.83 Å (of which 2 Cd are now 3.48 Å away), and lies 1.5 Å off the site, and 2 Cd atoms have moved 0.9 Å towards the defect's site.", "These energies put the crystal 3 meV per atom above its competing phases of other formulas, which is within the functional's error, so it is taken as level with them, which narrows the chemical potentials' range or fixes them.", "The following capture's numbers are only for information, and aren't settled, since one of its two states is never stable. At a charge of 0 the defect can capture a hole from the valence-band top, which frees 1.73 eV. The atoms then move, by 12.8 amu^½ Å in mass-weighted distance, and give 0.88 eV to phonons, so the emission peaks at 0.85 eV. Of that relaxation, 0.08 eV is the correction for the cell's size, mostly for the ions' polarisation beyond it. The motion and its forces are only those within the cell. By the forces that set off that motion, the phonons' mean energy is 14 meV, and so the Huang–Rhys factor is 63. That makes the band 0.26 eV wide at half its height in the cold, and 0.51 eV at 300 K. The two states' parabolas cross 0.20 eV up, which is the classical barrier to capture without light. Any error in HSE06's gap passes into these energies. This capture is at the level (+1/0), 1.73 eV above the valence-band top and 0.64 eV below the conduction-band bottom. That isn't among the levels above, since the state at a charge of 0 misses being stable by 0.23 eV where it comes nearest. In that state the electron traps itself. 43% of its orbital is on one Cd, with 34% in all on three Te nearby. The Cd's 3 bonds to Te, of 2.75 Å, lengthen by 0.19 Å. The Cd moves 1.11 Å relative to those neighbours.", "With the Fermi level at the valence-band top, the formation energy is 2.17 eV at a charge of 0 and 9.19 eV at −3. By these runs those charges are never stable, and in a larger cell the defect may not keep −3."]}, "run_times": {"this_property": ["Our DFT code, r²SCAN single point, 2 runs (4 atoms): 6 s (64 k-points) and 6 s (256 k-points) on 4 vCPUs (AMD EPYC).", "Our DFT code, r²SCAN single point with band energies, 3 runs (4 atoms): from 4 s (245 k-points, bands at 4 k-points) to 9 s (64 k-points, bands at 66 k-points) on 4 vCPUs, summing to 19 s.", "Our DFT code, HSE06 single point with band energies (4 atoms, 64 k-points, bands at 1 k-point): 11 s on 16 vCPUs (AMD EPYC).", "Our DFT code, r²SCAN DFPT Γ-point phonons, permittivity and Born charges with their ground state (4 atoms, 108 k-points, further k-points of its own for the field's response): 1.9 min on 4 vCPUs (Intel Xeon Platinum 8259CL).", "pydefect, finite-size charge corrections, 27 runs: 2 to 4 s each on 4 vCPUs, summing to 59 s.", "Its runs, timed or not, include those on the perfect crystal, and any on an element, but not those behind its hull of competing phases."]}}